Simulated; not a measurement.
{"formula": "Mg3Pd2", "space_group": "R-3", "property": "relaxed structure and formation energy", "method": {"name": "r²SCAN", "program": "dft", "known_error": "On alloys and other crystals with few anions or none in our tests, it missed measured formation enthalpies by 0.05 eV per atom and volumes by 1.5% on average. Its competing phases and elements may have used any of our builds. Put on one zero, their energies agreed within 0.13 meV per atom in nine of ten, but about one magnetic run in fifty ended in another state."}, "notes": ["A learned potential took the relaxation's first steps, and DFT finished it. No distortion of lower symmetry was looked for, except any that an order of spins or orbitals brings, so the crystal may be unstable against one.", "The hull is built from a list of measured and predicted phases of these elements, in the same method. Most of those were relaxed by a learned potential and then loosely by DFT, which in a few left the potential's cell as it was.", "In our tests the cohesive energies of 22 transition metals missed by 0.4 eV per atom on average, and a compound carries its elements' errors in proportion.", "The states at the Fermi level are averaged over about 0.1 eV.", "A label such as Mg1 counts that element's sites, in the structure's order.", "The formation energy is relative to hcp Mg and fcc Pd (ferromagnetic in r²SCAN, unlike the real metal; the moments lower that metal by about 10 meV per Pd atom).", "Our list of phases has no other structure of this formula, so none was compared."], "structure": {"cell": {"a": 7.908, "c": 14.913}, "sites": [["Mg", "3a", 0, 0, 0], ["Mg", "6c", 0, 0, 0.2084], ["Mg", "18f", 0.0114, 0.252, 0.4107], ["Pd", "18f", 0.0323, 0.4101, 0.5741]], "relaxed_in": "r²SCAN", "before_relaxation": {"source": "a calculated one from the Alexandria database", "space_group": "R-3", "cell": {"a": 7.958, "c": 15.134}, "sites": [["Mg", "3a", 0, 0, 0], ["Mg", "6c", 0, 0, 0.2063], ["Mg", "18f", 0.0115, 0.2532, 0.4101], ["Pd", "18f", 0.0306, 0.4079, 0.5737]]}}, "values": {"formation_energy_eV_per_atom": -0.53, "energy_above_hull_meV_per_atom": 74, "cohesive_energy_eV_per_atom": 3.2, "band_gap_eV": 0.0, "states_at_fermi_level_per_eV_per_atom": 0.33, "unenhanced_sommerfeld_coefficient_mJ_per_K2_per_mol_of_atoms": 0.78, "density_g_per_cm3": 5.29, "volume_Å3_per_atom": 17.95, "magnetic_order": "none", "dimensions_of_bonding": 3, "is_polar": false, "nearest_neighbours_Å": {"Mg–Pd": 2.62}, "neighbours": {"Mg1": "6 Pd at 2.62 Å and 2 Mg at 3.11 Å", "Mg2": "6 Pd (3 at 2.68 and 3 at 2.82 Å) and 4 Mg (3 at 3.06 and 1 at 3.11 Å)", "Mg3": "5 Pd at 2.68 to 2.87 Å and 7 Mg at 3.06 to 3.38 Å", "Pd": "8 Mg at 2.62 to 2.87 Å and 1 Pd at 2.81 Å"}, "lowest_mixture_of_other_formulas": [{"formula": "Mg2Pd", "space_group": "Fd-3m", "share_of_atoms": 0.6, "formation_energy_eV_per_atom": -0.528, "structure_is_from": "the Materials Project"}, {"formula": "MgPd", "space_group": "Pm-3m", "share_of_atoms": 0.4, "formation_energy_eV_per_atom": -0.717, "structure_is_from": "the Materials Project"}], "energy_above_that_mixture_meV_per_atom": 74}, "notes_on_the_results": {"notes": ["The relaxed crystal is itself among the listed phases, one built by analogy with a form of Ca₃Pd₂.", "No lower state came from starting with parallel spins."]}, "run_times": {"relaxation_and_ground_state": ["The learned potential PET-MAD, first guess at the structure, which DFT may not use (15 atoms): 11 s on 4 vCPUs (Intel Xeon).", "r²SCAN single point, 2 runs (15 atoms): 20 s (50 k-points, spin-polarised) and 23 s (162 k-points, light settings) on 4 vCPUs (Intel Xeon).", "r²SCAN single point, 3 runs (15 atoms): from 9 s to 15 s (both of those: 162 k-points, spin-polarised, light settings) on 16 vCPUs, summing to 34 s.", "r²SCAN relaxation (15 atoms, 162 k-points, 5 steps): 15 s on 16 vCPUs (Intel Xeon).", "r²SCAN single point with band energies (15 atoms, 162 k-points, bands at 172 k-points): 11 s on 16 vCPUs (AMD EPYC).", "Together these used 20 vCPU-minutes."]}}